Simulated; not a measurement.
{"formula": "Ca5P3F", "space_group": "P6_3/mcm", "property": "large polarons", "method": {"name": "r²SCAN, by Fröhlich's model and Feynman's solution of it, from the band masses, the Born charges and the vibrations at Γ", "program": "dft", "known_error": "In our tests on six simple semiconductors and halides, the electrons' coupling lay within 20% of the value that follows from measurements in five (listed by Devreese, arXiv:cond-mat/0004497) and was half of it in CuCl (whose measured phonon we took from memory), and holes, edges of d or f bands and compounds of Pb, Bi or Po weren't tested."}, "notes": ["Masses are in electron masses, at the polar phonons' energy from each band edge, and α is the Fröhlich coupling. The model leaves out short-range forces, which can trap a carrier whatever its α.", "Here k is in the reciprocal vectors of the cell that is given."], "caution": "Some of these results are doubtful; see the notes after them.", "structure": {"cell": {"a": 8.237, "c": 6.509}, "sites": [["Ca", "4d", "1/3", "2/3", 0], ["Ca", "6g", 0.2468, 0, 0.25], ["P", "6g", 0.6086, 0, 0.25], ["F", "2b", 0, 0, 0]], "relaxed_in": "r²SCAN", "starting_structure": "a calculated one from the Open Quantum Materials Database"}, "values": {"electron_frohlich_coupling": null, "electron_polaron_binding_meV": null, "electron_polaron_mass_m_e": null, "hole_frohlich_coupling": null, "hole_polaron_binding_meV": null, "hole_polaron_mass_m_e": null, "mean_longitudinal_polar_phonon_meV": null}, "ground_state": {"method": "r²SCAN", "program": "dft", "energy_above_hull_meV_per_atom": 0, "magnetic_order": "none"}, "notes_on_the_results": {"notes": ["A vibration at Γ is imaginary, at 31i cm⁻¹, so the crystal would distort. That vibration's kinetic energy is 95% Ca.", "ε∞ is 7.47. What follows is for the undistorted crystal, and leaves out any vibration that stays imaginary with the long wave's own field. By the others, 1/ε∞ − 1/ε₀, as a mean over directions, is 0.127. The longitudinal polar modes that screen most lie between 5 and 46 meV. One mean stands for them only roughly. Of all this, only ε∞ counts as a value.", "Electrons, at a point near k = (0.27, 0.2, 0): the conductivity mass is 0.99, and α uses ⟨√m⟩² = 1.0. Summed over the polar modes, α is 3.83, and with a mean phonon of 19 meV the length √(ħ/2mω) is 14.0 Å. The polaron is bound by 77.5 meV, and its mass is 2.4. None of these numbers for the electrons counts as a value, since the crystal would distort, and since in r²SCAN another valley at Γ, or a flat stretch of the band, lies within 0.05 eV of their edge, and the model leaves that out.", "Holes, at Γ: the conductivity mass is 0.21, and α uses ⟨√m⟩² = 0.22. Summed over the polar modes, α is 1.80, and with a mean phonon of 19 meV the length √(ħ/2mω) is 30.2 Å. The polaron is bound by 34.9 meV, and its mass is 0.30. None of these numbers for the holes counts as a value, since the crystal would distort.", "With so narrow a calculated gap, ε∞ and a light band's mass can be far off, and the polarons' values with them.", "The remaining notes are on the crystal's structure and ground state.", "At its size, the gap in r²SCAN is typically 20 to 40% too narrow, by our tests, and can be under half the real one."]}, "run_times": {"this_property": ["r²SCAN DFPT Γ-point phonons, permittivity and Born charges with their ground state (18 atoms, 80 k-points, 252-point k-mesh for the density and further k-points of its own for the field's response): 54 s on 16 vCPUs (AMD EPYC).", "r²SCAN DFPT Γ-point phonons with their ground state (18 atoms, 288 k-points): 3.5 min on 16 vCPUs (Intel Xeon).", "r²SCAN single point with band energies, 2 runs (18 atoms, 36 k-points): 5 s (bands at 42 k-points) and 10 s (bands at 197 k-points) on 16 vCPUs (AMD EPYC).", "r²SCAN single point with band energies, 3 runs (18 atoms, 36 k-points): from 11 s to 12 s (both of those: bands at 3 k-points) on 4 vCPUs (Intel Xeon), summing to 35 s.", "Together these used 76 vCPU-minutes."]}}